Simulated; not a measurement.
{"formula": "VO(SeO3)", "space_group": "P2_1/c", "property": "relaxed structure and formation energy", "method": {"name": "r²SCAN+U (U = 1 eV on V)", "program": "dft", "known_error": "On oxides and halides with a U in our tests, it missed measured formation enthalpies by 0.03 eV per atom and volumes by 1% on average. Its competing phases and elements may have used any of our builds. Put on one zero, their energies agreed within 0.13 meV per atom in nine of ten, but about one magnetic run in fifty ended in another state."}, "notes": ["A learned potential took the relaxation's first steps, and DFT finished it. No distortion of lower symmetry was looked for, except any that an order of spins or orbitals brings, so the crystal may be unstable against one.", "The hull is built from a list of measured and predicted phases of these elements, in the same method. Most of those were relaxed by a learned potential and then loosely by DFT, which in a few left the potential's cell as it was.", "The energies of the metals with a U, and of O₂, F₂ and Cl₂, each have a shift that is fitted to measured formation enthalpies.", "A label such as O1 counts that element's sites, in the structure's order.", "The formation energy is relative to V's fitted energy, trigonal Se and O₂'s fitted energy.", "Our list of phases has no other structure of this formula, so none was compared.", "In our tests on six oxides and oxyhalides of Ti or V with one d electron, the gap in r²SCAN with a U was 0.1 to 0.7 eV too narrow in three, but about 0.8 too wide in the three whose measured gaps are only 0.1 to 0.2 eV.", "r²SCAN+U can choose the wrong magnetic order, or give one to a crystal that really has none.", "A U can give moments to a compound with one d electron that really has none, as it does the metal SrVO₃, and VO₂, whose ions really pair."], "caution": "Some of these results are doubtful; see the notes after them.", "values": {"formation_energy_eV_per_atom": -1.665, "energy_above_hull_meV_per_atom": 8, "band_gap_eV": 1.71, "gap_is_direct": false, "least_direct_gap_eV": 1.77, "density_g_per_cm3": 4.16, "volume_Å3_per_atom": 12.9, "magnetic_order": "ferromagnetic", "kind_of_order_is_decided_in_this_method": false, "net_moment_μB_per_formula_unit": 1.0, "dimensions_of_bonding": 3, "is_polar": false, "nearest_neighbours_Å": {"V–O": 1.61, "Se–O": 1.69}, "neighbours": {"V": "6 O (1 at 1.61, 4 at 1.94 to 2.05 and 1 at 2.35 Å) [VO₆ octahedron, uneven bonds, angles 77 to 106°]", "Se": "3 O (2 at 1.69 and 1 at 1.78 Å) [SeO₃ trigonal pyramid]", "O1": "1 Se at 1.78 Å and 2 V at 2.02 and 2.05 Å", "O2": "1 Se at 1.69 Å and 1 V at 2.00 Å (Se–O–V 119°)", "O3": "1 Se at 1.69 Å and 1 V at 1.94 Å (Se–O–V 137°)", "O4": "2 V at 1.61 and 2.35 Å (174° apart)"}, "shortest_distances_of_other_pairs_Å": {"V–V": 3.19}, "lowest_mixture_of_other_formulas": [{"formula": "V(SeO3)2", "space_group": "P2_1/c", "share_of_atoms": 0.717, "formation_energy_eV_per_atom": -1.408, "structure_is_by_analogy": true}, {"formula": "V6O13", "space_group": "C2/m", "share_of_atoms": 0.275, "formation_energy_eV_per_atom": -2.405, "structure_is_from": "the Materials Project"}, {"formula": "Se", "share_of_atoms": 0.007}], "energy_above_that_mixture_meV_per_atom": 8}, "structure": {"cell": {"a": 3.958, "b": 9.815, "c": 8.063, "beta": 98.71}, "sites": [["V", "4e", 0.0284, 0.0039, 0.3051], ["Se", "4e", 0.1896, 0.7095, 0.5309], ["O", "4e", 0.0169, 0.1293, 0.5035], ["O", "4e", 0.1113, 0.1154, 0.8944], ["O", "4e", 0.1253, 0.6646, 0.3258], ["O", "4e", 0.4355, 0.5063, 0.805]], "relaxed_in": "r²SCAN+U (U = 1 eV on V)", "before_relaxation": {"source": "a calculated one from the Materials Project", "space_group": "P2_1/c", "cell": {"a": 3.908, "b": 9.828, "c": 8.058, "beta": 99.04}, "sites": [["V", "4e", 0.0204, 0.0039, 0.3044], ["Se", "4e", 0.1921, 0.7095, 0.5325], ["O", "4e", 0.0176, 0.1292, 0.5032], ["O", "4e", 0.1169, 0.1142, 0.8965], ["O", "4e", 0.128, 0.6655, 0.3257], ["O", "4e", 0.4391, 0.5068, 0.8045]]}}, "notes_on_the_results": {"notes": ["Another state ties with parallel spins, which are shown by convention.", "Through its 6 O, V shares an edge with 1 V, and corners with 2 V (V–O–V 174°) and 4 Se. Through its 3 O, Se shares corners with 4 V.", "The strongest bonds, judged by their lengths, form a three-dimensional network, which would be layers without the V–O bonds of 2.35 Å or more.", "The relaxed crystal is itself among the listed phases, one from the Materials Project, and the Materials Project or the COD lists a sample in its space group.", "The magnetic order is undecided, since the lowest states are too close to rank with confidence.", "The gap depends on the order: in r²SCAN+U and on the same k-points, another state, with opposed spins and no net moment, has a gap that is 0.18 eV wider.", "Occupations of the d shells' natural orbitals, out of 1 for each spin, with U = 1 eV on V: V, majority 0.98, 0.36, 0.30, 0.29, 0.23 and minority 0.31, 0.23, 0.22, 0.21, 0.08.", "The electrons with a U may settle in several states, and this is the lowest that a search found in this cell.", "The band gap is indirect, from a point near k = (0.26, 0, 0.4) to a point near k = (0.02, 0, −0.27). Both edges of the gap belong to the majority spin. The least direct gap within one spin lies at a point near k = (0, 0, 0.32). Here k is in the reciprocal axes of the conventional cell."]}, "run_times": {"relaxation_and_ground_state": ["The learned potential PET-OMat, first guess at the structure, which DFT may not use (24 atoms): 11 s on 4 vCPUs (AMD EPYC).", "r²SCAN+U single point, 25 runs (spin-polarised): from 7 s (24 atoms, 54 k-points, light settings) to 57 s (24 atoms, 128 k-points) on 16 vCPUs (AMD EPYC), summing to 7.0 min.", "r²SCAN+U single point, 3 runs (24 atoms, light settings): from 11 s (36 k-points) to 13 s (20 k-points, spin-polarised) on 4 vCPUs (AMD EPYC), summing to 36 s.", "r²SCAN+U search for the lowest filling of the orbitals, 2 runs (24 atoms, 8 k-points, spin-polarised, light settings): 14 to 17 s each on 4 vCPUs (AMD EPYC).", "r²SCAN+U relaxation (24 atoms, 36 k-points, spin-polarised, 9 steps): 26 s on 16 vCPUs (AMD EPYC).", "r²SCAN+U single point with band energies, 3 runs (24 atoms, 128 k-points, spin-polarised): from 24 s (bands at 30 k-points) to 37 s (bands at 100 k-points) on 16 vCPUs (AMD EPYC), summing to 87 s.", "Together these used 2.5 vCPU-hours."]}}